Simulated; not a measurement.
{"formula": "Lu3SnC", "space_group": "Pm-3m", "property": "plasma frequency and Fermi velocity", "method": {"name": "r²SCAN", "program": "The DFT code and BoltzTraP2 26.3.1", "known_error": "In our tests on 28 metals, its plasma frequencies missed the measured ones by 13% in the median and were mostly too high, most of all in the magnets Fe and FeSn, at 1.7 and 2.6 times the measured."}, "notes": ["BoltzTraP2 interpolated the bands from 85 irreducible k-points. The sums over the Fermi surface are at 300 K, without spin–orbit coupling. The plasma frequency is Drude's, unscreened. All electrons are taken to have one mean free path λ, which isn't calculated. Correlations that make electrons heavier are left out."], "structure": {"cell": {"a": 4.726}, "sites": [["Lu", "3c", 0, 0.5, 0.5], ["Sn", "1a", 0, 0, 0], ["C", "1b", 0.5, 0.5, 0.5]], "relaxed_in": "r²SCAN", "starting_structure": "a calculated one from the Materials Project"}, "values": {"plasma_frequency_eV": 3.47, "rms_fermi_velocity_1e5_m_per_s": 4.86, "resistivity_times_mean_free_path_1e-16_ohm_m2": 20.6}, "ground_state": {"method": "r²SCAN", "program": "dft", "energy_above_hull_meV_per_atom": 0, "magnetic_order": "none"}, "notes_on_the_results": {"notes": ["On their own k-mesh, these sums have 0.41 states per eV and atom at the Fermi level."]}, "run_times": {"this_property": ["r²SCAN single point with band energies, 3 runs (5 atoms, 500 k-points): from 8 s (bands at 40 k-points) to 22 s (bands at 320 k-points) on 4 vCPUs (AMD EPYC), summing to 39 s.", "BoltzTraP2, band interpolation and Boltzmann transport, 2 runs (5 atoms, 5 bands): 3 s (85 irreducible k-points) and 4 s (40 irreducible k-points) on 4 vCPUs (AMD EPYC).", "Together these used 3.1 vCPU-minutes."]}}